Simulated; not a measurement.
{"formula": "Sr4Te3Se", "space_group": "P2/c", "property": "electronic permittivity and Born charges", "method": {"name": "HSE06 perturbation theory, with the ions held, on the structure from r²SCAN+rVV10", "program": "dft", "known_error": "In our tests of HSE06 on 19 crystals without moments, the electronic permittivity was typically 2% from the measured one, and at worst 35% too low."}, "notes": ["The indices and the reflectance, at normal incidence, hold well below the gap and above the vibrations, and the polarisability is by Clausius and Mossotti's relation. A single permittivity is a mean over directions, and the single index and the reflectance follow from the mean electronic permittivity. The principal indices are listed lowest first, and the birefringence is their spread.", "Tensors have x along a and y in the plane of a and b, and a Born tensor is that of the atom at its site's listed position, with a row for each direction of the field. An element's sites are numbered in the structure's order.", "The structure's stability wasn't tested in HSE06.", "The values leave out spin–orbit coupling.", "The remaining notes are on the crystal's structure and ground state.", "The gap in r²SCAN+rVV10 is typically 20 to 30% too narrow, by our tests.", "With spin–orbit coupling a gap in r²SCAN+rVV10 is usually too narrow, so it needn't be nearer the real one than the gap without."], "caution": "Some of these results are doubtful; see the notes after them.", "values": {"electronic_permittivity": 5.15, "refractive_index": 2.27, "principal_refractive_indices": [2.268, 2.268, 2.269], "birefringence": 0.002, "reflectance_below_the_gap": 0.151, "electronic_polarisability_Å3_per_formula_unit": 39.2, "electronic_permittivity_tensor": [[5.15, 0, 0], [0, 5.14, 0], [0, 0, 5.15]], "born_charges_e": [{"site": "Sr1", "mean": 2.35, "tensor": [[2.37, -0.02, -0.03], [-0.02, 2.33, -0.03], [-0.02, -0.03, 2.35]]}, {"site": "Sr2", "mean": 2.37, "tensor": [[2.36, -0.01, 0.03], [-0.02, 2.4, -0.03], [0.03, -0.03, 2.36]]}, {"site": "Te1", "mean": -2.33, "tensor": [[-2.36, 0, 0.03], [0, -2.31, 0], [0.02, 0, -2.32]]}, {"site": "Te2", "mean": -2.31, "tensor": [[-2.3, 0, -0.04], [0, -2.32, 0], [-0.04, 0, -2.31]]}, {"site": "Te3", "mean": -2.3, "tensor": [[-2.29, 0, 0.01], [0, -2.31, 0], [0.01, 0, -2.3]]}, {"site": "Se", "mean": -2.51}]}, "structure": {"cell": {"a": 8.043, "b": 9.288, "c": 8.033, "beta": 109.49}, "sites": [["Sr", "4g", 0.2538, 0.132, 0.0073], ["Sr", "4g", 0.2621, 0.3814, 0.4977], ["Te", "2e", 0, 0.1258, 0.25], ["Te", "2e", 0, 0.624, 0.25], ["Te", "2f", 0.5, 0.8739, 0.25], ["Se", "2f", 0.5, 0.3772, 0.25]], "relaxed_in": "r²SCAN+rVV10", "starting_structure": "a calculated one from the Alexandria database"}, "ground_state": {"method": "r²SCAN+rVV10", "program": "dft", "energy_above_hull_meV_per_atom": 16, "magnetic_order": "none"}, "notes_on_the_results": {"notes": ["Those differ slightly, which adds to the error of any difference between the runs, and can by itself fail a check.", "The field's k-mesh was a little too coarse. So HSE06's response is corrected by two thirds of the change that r²SCAN shows from that mesh to a converged one, since HSE06's electronic permittivity changed by about that share in our tests. Uncorrected, the mean electronic permittivity is 5.03."]}, "run_times": {"this_property": ["HSE06 single point (16 atoms, 8 k-points): 25 s on 16 vCPUs (AMD EPYC).", "HSE06 DFPT permittivity and Born charges with their ground state (16 atoms, 8 k-points): 18 min on 32 vCPUs (AMD EPYC).", "r²SCAN DFPT permittivity and Born charges with their ground state (16 atoms, 8 k-points): 86 s on 16 vCPUs (AMD EPYC).", "r²SCAN DFPT permittivity and Born charges with their ground state (16 atoms, 36 k-points, further k-points of its own for the field's response): 75 s on 16 vCPUs (AMD EPYC).", "Together these used 10 vCPU-hours."]}}